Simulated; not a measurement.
{"formula": "CeTh2PuS4", "space_group": "P2/m", "property": "band gap", "method": {"name": "HSE06, without phonons or spin–orbit coupling", "program": "dft", "known_error": "In our tests HSE06 left no gap in two magnets that are measured to have one of about 1 eV or more."}, "notes": ["The calculation keeps the crystal's symmetry, so it could miss a gap that needs orbitals or charges to order, or atoms to pair.", "The remaining notes are on the crystal's structure and ground state.", "r²SCAN leaves the 4f electron of trivalent Ce at the Fermi level, which can make an insulator a metal. A partly filled 4f shell has several states in r²SCAN, and a calculation can end in one that is up to 0.1 eV per atom above the lowest.", "A partly filled 5f shell has several states in r²SCAN, and a calculation can end in one that is up to 0.1 eV per atom above the lowest, with another gap and another ranking of the magnetic orders. In our tests, r²SCAN's volumes for metals with moments on plutonium ran from 6% too small to 10% too large.", "The ground state's moments on plutonium are the spins alone, without the orbital moments that spin–orbit coupling brings. The real moments on plutonium, and their order, may be quite different, and in many such metals they vanish.", "DFT can miss strong correlation in the 5f bands of plutonium, so the real states at the Fermi level may be quite different.", "r²SCAN can give a metal moments that are too large, or that the real one lacks, and can choose the wrong order."], "caution": "Some of these results are doubtful; see the notes after them.", "structure": {"cell": {"a": 6.968, "b": 4.045, "c": 7.025, "beta": 109.51}, "sites": [["Ce", "1a", 0, 0, 0], ["Th", "1f", 0, 0.5, 0.5], ["Th", "1g", 0.5, 0, 0.5], ["Pu", "1e", 0.5, 0.5, 0], ["S", "2m", 0.254, 0, 0.754], ["S", "2n", 0.2526, 0.5, 0.248]], "relaxed_in": "r²SCAN", "starting_structure": "a calculated one from the Alexandria database"}, "values": {"band_gap_eV": 0.0}, "ground_state": {"method": "r²SCAN", "program": "dft", "energy_above_hull_meV_per_atom": 6, "band_gap_eV": 0.0, "band_gap_with_spin_orbit_eV": 0.0, "magnetic_order": "antiferromagnetic"}, "notes_on_the_results": {"notes": ["The moments change markedly in HSE06: one on Pu is 5.11 μB and has turned over, against 5.00 μB in r²SCAN.", "The remaining notes are on the crystal's structure and ground state.", "Spin–orbit coupling takes the ground state's density of states at the Fermi level from 0.57 to 0.85 per eV per atom. So large a change may come from a sharp peak, and is then unreliable."]}, "run_times": {"this_property": ["HSE06 single point with band energies (16 atoms, 48 k-points, bands at 11 k-points, spin-polarised): 1.9 h on 16 vCPUs (AMD EPYC).", "PBEsol+U single point, 3 runs (16 atoms, 9 k-points, spin-polarised): 9 s to 2.0 min each on 4 vCPUs (AMD EPYC), summing to 2.4 min.", "PBEsol+U search for the lowest filling of the orbitals (16 atoms, 9 k-points, spin-polarised, light settings): 65 s on 4 vCPUs (AMD EPYC).", "HSE06 single point with band energies, with its SCF unconverged, 2 runs (16 atoms, 48 k-points, bands at 11 k-points, spin-polarised): 1.9 to 11 min each on 32 vCPUs.", "Together these used 37 vCPU-hours."]}}